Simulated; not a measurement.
{"series": "Exchange of Br in CoBr2 with a co-reactant, in the gas", "what_changes": "the co-reactant", "about": "These values are gathered from the members' own records, and the series may have further members that aren't given here. A pair of members is compared in the methods that have both. The methods disagree on it if two put it in opposite orders, each by more than any stated margin, and it's otherwise too close to tell if one is within that margin. Signs are counted likewise. A percentage is null where the mean size is within the margin. Agreement between methods doesn't show that they're right.", "quantities": [{"quantity": "the reaction's enthalpy at 298 K, in kJ/mol", "methods_and_checks": ["Single points, in Gaussian bases, on PBE0-D3(BJ) structures, with shared vibrational and spin–orbit terms. CCSD(T) is in a triple-zeta basis, with MP2's correction to quadruple zeta. A member may never have been made. The check that follows covers only the members that are marked as within it. On 30 measured exchange enthalpies (nearly all the mean, per ligand, of replacing all of a centre's halides, methyls or hydrides with HF or water), ωB97M-V is off by a mean of 5 kJ/mol (11%), and passes the marks that were set beforehand."], "members": [{"member": "H2, which leaves H on the centre and gives H–Br", "note": "The DFT code warned of the saddle in CCSD(T) (other roots, reference not lowest), so that method's value is less sure.", "ωB97M-V": 156.4, "PBE0-D3(BJ)": 155.1, "r²SCAN-D4": 173.7, "ωB97M(2)": 167.2, "CCSD(T)": 156.3}, {"member": "SiH4, which leaves H on the centre and gives SiH3–Br", "ωB97M-V": 85.6, "PBE0-D3(BJ)": 83.8, "r²SCAN-D4": 98.8, "ωB97M(2)": 95.8, "CCSD(T)": 85.4}, {"member": "NH3, which leaves NH2 on the centre and gives H–Br", "note": "CCSD(T) is unsure for CoBr(NH2), whose T1 diagnostic is 0.056.", "ωB97M-V": 114.3, "PBE0-D3(BJ)": 113.8, "r²SCAN-D4": 109.3, "ωB97M(2)": 114.7, "CCSD(T)": 111.4}], "agreement": {"margin": 4.0, "all methods": {"on_each_member's_sign": {"agree": 3, "disagree": 0}, "on_each_pair's_order": {"agree": 3, "disagree": 0}}, "PBE0-D3(BJ) against ωB97M-V": {"on_each_member's_sign": {"agree": 3, "disagree": 0}, "on_each_pair's_order": {"agree": 3, "disagree": 0}, "mean_difference": -1.2, "mean_absolute_difference_as_percent_of_the_mean_size": 1.0, "mean_absolute_difference_in_changes_between_members_as_percent_of_their_mean_size": 1.8}, "r²SCAN-D4 against ωB97M-V": {"on_each_member's_sign": {"agree": 3, "disagree": 0}, "on_each_pair's_order": {"agree": 3, "disagree": 0}, "mean_difference": 8.5, "mean_absolute_difference_as_percent_of_the_mean_size": 10.0, "mean_absolute_difference_in_changes_between_members_as_percent_of_their_mean_size": 31.5}, "ωB97M(2) against ωB97M-V": {"on_each_member's_sign": {"agree": 3, "disagree": 0}, "on_each_pair's_order": {"agree": 3, "disagree": 0}, "mean_difference": 7.13, "mean_absolute_difference_as_percent_of_the_mean_size": 6.0, "mean_absolute_difference_in_changes_between_members_as_percent_of_their_mean_size": 14.7}, "CCSD(T) against ωB97M-V": {"on_each_member's_sign": {"agree": 3, "disagree": 0}, "on_each_pair's_order": {"agree": 3, "disagree": 0}, "mean_difference": -1.07, "mean_absolute_difference_as_percent_of_the_mean_size": 0.9, "mean_absolute_difference_in_changes_between_members_as_percent_of_their_mean_size": 4.0}}}, {"quantity": "the saddle point's enthalpy over the separate reactants at 298 K, in kJ/mol", "methods_and_checks": ["Single points, in Gaussian bases, on PBE0-D3(BJ) structures, with shared vibrational and spin–orbit terms. CCSD(T) is in a triple-zeta basis, with MP2's correction to quadruple zeta. A member may never have been made. The check that follows covers only the members that are marked as within it. A check on 9 measured activation energies (of β-hydride elimination from alkyls of B, Al and Ga, and of the decay of SiH4, Si2H6 and GeH4) missed its marks, as only 5 gave a saddle in PBE0. With ωB97M-V added for such saddles, 9 of the same cases give one, and ωB97M-V is off by a mean of 10 kJ/mol (6.3%), and most on Si2H6, whose saddle lies under its products. Its changes between like molecules are 83% off, and too few are clear for a verdict. Any complex of the two reactants isn't calculated here. Where a Lewis acid meets a base such as NH3 or H2O, the barrier from their complex can be higher by 100 kJ/mol or more."], "members": [{"member": "H2, which leaves H on the centre and gives H–Br", "note": "In enthalpy the saddle lies below the separate products, so parting those takes more than this barrier. Oxidative addition followed by reductive elimination, a common path on a centre with d electrons to spare, wasn't searched. The DFT code warned of the saddle in CCSD(T) (other roots, reference not lowest), so that method's value is less sure.", "ωB97M-V": 138.0, "PBE0-D3(BJ)": 133.2, "r²SCAN-D4": 140.0, "ωB97M(2)": 145.4, "CCSD(T)": 138.0}, {"member": "SiH4, which leaves H on the centre and gives SiH3–Br", "note": "In enthalpy the saddle lies below the separate products, so parting those takes more than this barrier. Oxidative addition followed by reductive elimination, a common path on a centre with d electrons to spare, wasn't searched.", "ωB97M-V": 80.2, "PBE0-D3(BJ)": 67.2, "r²SCAN-D4": 67.1, "ωB97M(2)": 83.3, "CCSD(T)": 77.1}], "agreement": {"margin": 4.0, "all methods": {"on_each_member's_sign": {"agree": 2, "disagree": 0}, "on_each_pair's_order": {"agree": 1, "disagree": 0}}, "PBE0-D3(BJ) against ωB97M-V": {"on_each_member's_sign": {"agree": 2, "disagree": 0}, "on_each_pair's_order": {"agree": 1, "disagree": 0}, "mean_difference": -8.9, "mean_absolute_difference_as_percent_of_the_mean_size": 8.2, "mean_absolute_difference_in_changes_between_members_as_percent_of_their_mean_size": 14.2}, "r²SCAN-D4 against ωB97M-V": {"on_each_member's_sign": {"agree": 2, "disagree": 0}, "on_each_pair's_order": {"agree": 1, "disagree": 0}, "mean_difference": -5.55, "mean_absolute_difference_as_percent_of_the_mean_size": 6.9, "mean_absolute_difference_in_changes_between_members_as_percent_of_their_mean_size": 26.1}, "ωB97M(2) against ωB97M-V": {"on_each_member's_sign": {"agree": 2, "disagree": 0}, "on_each_pair's_order": {"agree": 1, "disagree": 0}, "mean_difference": 5.25, "mean_absolute_difference_as_percent_of_the_mean_size": 4.8, "mean_absolute_difference_in_changes_between_members_as_percent_of_their_mean_size": 7.4}, "CCSD(T) against ωB97M-V": {"on_each_member's_sign": {"agree": 2, "disagree": 0}, "on_each_pair's_order": {"agree": 1, "disagree": 0}, "mean_difference": -1.55, "mean_absolute_difference_as_percent_of_the_mean_size": 1.4, "mean_absolute_difference_in_changes_between_members_as_percent_of_their_mean_size": 5.4}}}]}